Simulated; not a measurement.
{"formula": "Sc3Al2", "space_group": "P4_2/mnm", "property": "Bader charges", "method": {"name": "r²SCAN, with Bader's analysis of the density", "program": "our DFT code", "known_error": "In our tests on over 100 crystals, our DFT code's and VASP's mean charges of an element differed by 0.01 e in the median, and by about 0.3 e at most, in perchlorates, where our DFT code's match a calculation with all the electrons."}, "notes": ["Sites are numbered by element in the order of the structure's list, and are given only where an element's atoms differ by 0.05 e or more.", "A Bader charge is not an oxidation state: in a salt it's usually smaller, and in an alloy it also counts how the atoms share the space.", "Our own script averages the atoms' charges, and gives any maximum of the density on a bond between two like atoms of a non-metal or metalloid to those atoms."], "caution": "Some of these results are doubtful; see the notes after them.", "values": {"mean_charges_e": null}, "structure": {"cell": {"a": 7.726, "c": 7.105}, "sites": [["Sc", "4d", 0, 0.5, 0.25], ["Sc", "4f", 0.1508, 0.1508, 0], ["Sc", "4g", 0.299, 0.701, 0], ["Al", "8j", 0.3777, 0.3777, 0.2029]], "relaxed_in": "r²SCAN", "starting_structure": "a calculated one from the Alexandria database"}, "ground_state": {"method": "r²SCAN", "program": "our DFT code", "energy_above_hull_meV_per_atom": 32, "magnetic_order": "antiferromagnetic"}, "notes_on_the_results": {"notes": ["A run for this analysis departs from the ground state's: a moment differs by 0.48 μB. So one of the two isn't converged, or they are in different states. For that reason its figures, which follow, don't count as the crystal's values.", "Bader charges, in e, as each element's mean: Sc +1.18 and Al −1.77.", "Where an element's atoms differ, their charges by site are: Sc1 +1.01, Sc2 +1.32 and Sc3 +1.20.", "The atoms' regions have mean volumes, in Å³, of: Sc 15.2 and Al 30.3.", "The remaining notes are on the crystal's structure and ground state.", "Learned potentials relaxed some other structures of this formula and put them higher, and DFT didn't calculate them, so one may still be lower.", "DFT often gives a metal weak moments that the real one lacks, so this one's may not be real."]}, "run_times": {"this_property": ["Our DFT code, r²SCAN single point with Bader charges (40 atoms, 128 k-points, spin-polarised): 18 min on 16 vCPUs (AMD EPYC)."]}}